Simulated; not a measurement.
{"formula": "LiLa3SnS7", "space_group": "P6_3", "property": "spin–orbit splittings at the band edges", "method": {"name": "r²SCAN with spin–orbit coupling", "program": "dft", "known_error": "In our tests on 11 semiconductors with no atom heavier than tellurium, r²SCAN's split-off energies were typically 5% under the measured ones (in Carrier and Wei, arXiv:cond-mat/0403409), while its gaps are usually too narrow, and its spin splittings have had only one test against measurement (Sakano et al., arXiv:1205.3005)."}, "notes": ["The bands, and so the gap, were made self-consistent with spin–orbit coupling, with no atom moved.", "Coordinates of k are in the reciprocal axes of the conventional cell.", "The remaining notes are on the crystal's structure and ground state.", "The gap in r²SCAN is typically 20 to 30% too narrow, by our tests."], "values": {"r²SCAN_gap_without_the_coupling_eV": 2.46, "r²SCAN_gap_with_the_coupling_eV": 2.44, "valence_top_at": "Γ", "conduction_bottom_at": "near k = (0, 0, 0.35)", "valence_split_off_energy_eV": 0.14, "valence_spin_splitting_meV": 0, "valence_spin_splitting_coefficient_α_eV_Å": 0.07, "conduction_spin_splitting_meV": 5}, "measured": ["Measured: band gap 2.4 eV (hexagonal)."], "structure": {"cell": {"a": 10.346, "c": 6.087}, "sites": [["Li", "2a", 0, 0, 0], ["La", "6c", 0.1359, 0.3578, 0.2331], ["Sn", "2b", "1/3", "2/3", 0.6584], ["S", "2b", "1/3", "2/3", 0.0452], ["S", "6c", 0.0917, 0.575, 0.494], ["S", "6c", 0.0947, 0.2434, 0.7727]], "relaxed_in": "r²SCAN", "starting_structure": "a guess, made by putting other elements into another crystal's structure, and relaxing or resizing it with learned potentials"}, "ground_state": {"method": "r²SCAN", "program": "dft", "energy_above_hull_meV_per_atom": 0, "magnetic_order": "none"}, "notes_on_the_results": {"notes": ["Without the coupling, the valence edge at Γ has three levels within 105 meV. With it, the second pair of levels there lies 79 meV lower than the first, and the third 199 meV lower. That fits one threefold level which the crystal field has split, with a split-off energy of 140 meV, though the levels' orbitals weren't examined.", "Without the coupling, the conduction edge isn't a threefold level that lies clear of the other bands, so it gets no split-off energy.", "Spins at the valence edge: the band's two branches lie within 1 meV of each other. Near Γ they part by 2αk, with a linear coefficient α of 0.07 eV Å across [0 0 1] and under 0.05 along it. The spins mix Rashba's pattern with a radial one. Their component along any one axis makes up at most 44% of their squared length, with each direction of k weighted by its splitting squared. Rashba's pattern makes up 61% of the spins' squared length, with the same weights.", "Spins at the conduction edge: the band's two branches lie 5.3 meV apart. The edge lies 0.151 Å⁻¹ from A, where time reversal makes them meet, and 197 meV lower than the band there. That is more than the splitting, so the edge has been moved by something else, and no linear coefficient describes it."]}, "run_times": {"this_property": ["r²SCAN+SOC single point with band energies (24 atoms, 36 k-points, with a search for the band edges over many further k-points): 69 s on 16 vCPUs (AMD EPYC)."]}}